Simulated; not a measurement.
{"formula": "SnSbSe", "space_group": "R-3m", "property": "electric field gradients and quadrupole couplings", "method": {"name": "r²SCAN+rVV10", "program": "dft", "known_error": "In our tests on 74 crystals, 83 quadrupole couplings of various elements lay typically 10% from the measured ones, and within 25% four times in five, though small ones can be far off."}, "notes": ["The gradients are for atoms at rest. Vzz is the tensor's principal value of largest size. A coupling is the size of eQVzz/h, for the isotope's tabulated quadrupole moment Q (Stone, IAEA, INDC(NDS)-0833, 2021).", "Spin–orbit coupling is left out, which can move the gradients at and beside Sn and Sb. In our tests it moved some heavy elements' by next to nothing, and Bi's in Bi₂Se₃ by over half.", "The remaining notes are on the crystal's structure and ground state.", "The ground state's two gaps alone don't show whether spin–orbit coupling has inverted the bands."], "caution": "The crystal's structure or ground state is in some doubt; see the notes after the results.", "values": {"sites": {"Sn": {"Vzz_1e21_V_per_m2": -7.1, "asymmetry": 0.0}, "Sb": {"Vzz_1e21_V_per_m2": -6.42, "asymmetry": 0.0, "Vzz_axis": "along c", "isotope": "121Sb", "quadrupole_coupling_size_MHz": 84.3, "highest_NQR_line_MHz": 25.3}, "Se": {"Vzz_1e21_V_per_m2": -11.3, "asymmetry": 0.0}}}, "structure": {"cell": {"a": 4.16, "c": 35.794}, "sites": [["Sn", "6c", 0, 0, 0.0863], ["Sb", "6c", 0, 0, 0.3555], ["Se", "6c", 0, 0, 0.2092]], "relaxed_in": "r²SCAN+rVV10", "starting_structure": "a calculated one from the Alexandria database"}, "ground_state": {"method": "r²SCAN+rVV10", "program": "dft", "energy_above_hull_meV_per_atom": 57, "magnetic_order": "none"}, "notes_on_the_results": {"notes": ["By Löwdin's projections, Sb's p orbital along the axis of Vzz holds 1.12 electrons, and the two across it 1.04 each on average. These counts move charge from anions to cations, so they compare only between sites with like neighbours, and to about 0.03 electron. In our tests an imbalance of under 0.2 electron followed the gradient poorly.", "The remaining notes are on the crystal's structure and ground state.", "In r²SCAN+rVV10, a gap as narrow as this crystal's is often half the real one, or less."]}, "run_times": {"this_property": ["r²SCAN+rVV10 single point with electric field gradients (6 atoms, 338 k-points): 15 s on 4 vCPUs (AMD EPYC).", "r²SCAN+rVV10 single point (6 atoms, 338 k-points): 17 s on 4 vCPUs (AMD EPYC).", "Together these used 2.1 vCPU-minutes."]}}